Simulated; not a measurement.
{"formula": "Pd9AgBi2", "space_group": "P4/mmm", "property": "optical response and colour of a metal", "method": {"name": "r²SCAN", "program": "dft", "known_error": "In our tests on 21 metals, its reflectance near 633 nm missed the measured one by 4 percentage points in the median, but by 19 to 28 in copper, TiN and AuAl₂, and in an earlier test by 38 in VN."}, "notes": ["The spectrum is that of independent particles, without local fields or spin–orbit coupling. The free electrons' damping isn't calculated, but taken as 0.1 eV. The transitions between bands are smeared by 0.1 eV, and their lifetimes, which would smooth peaks and dips, are left out.", "A reflectance is a flat surface's at normal incidence, and the colour is that of its mirror reflection in daylight. They and ε are means over polarisations. The film is free-standing and has that mean ε, and the sunlight is AM1.5G. The sphere is far smaller than the wavelength, and a value for a range is a mean over photon energy.", "The lowest plasmon is taken as the first energy at which ε₁ rises through zero with an ε₂ under 2, or under 5 if that zero is sharp."], "values": {"unscreened_plasma_energy_of_free_electrons_eV": 2.78, "least_unscreened_plasma_energy_over_polarisations_eV": 2.7, "polarisation_of_plasmon_and_onset": "none, as they are those of the mean ε", "lowest_plasmon_eV": null, "interband_onset_eV": null, "reflectance_percent": {"450 nm": 62, "550 nm": 67, "633 nm": 66, "650 nm": 66}, "permittivity_at_633_nm": {"ε1": -8.3, "ε2": 30}, "interband_ε2": {"0.5 eV": 54, "0.75 eV": 52, "1 eV": 67, "1.25 eV": 57, "1.5 eV": 44, "2 eV": 29, "3 eV": 12, "5 eV": 5.9}, "plasmonic_quality_−ε1/ε2_at_633_nm": 0.28, "colour_CIELAB": {"L*": 85, "a*": -2, "b*": 3, "C*": 4}, "sunlight_absorbed_by_an_opaque_piece_percent": 34, "daylight_through_a_10_nm_film_percent": 16, "width_of_hyperbolic_range_eV": 0.0, "absorption_of_a_small_sphere_in_water_um2_per_um3": {"400 to 700 nm": 14, "700 to 1350 nm": 3.0}, "mean_interband_ε2_from_800_to_2500_nm": 56}, "structure": {"cell": {"a": 4.054, "c": 12.132}, "sites": [["Pd", "1a", 0, 0, 0], ["Pd", "2e", 0, 0.5, 0.5], ["Pd", "2g", 0, 0, 0.3356], ["Pd", "4i", 0, 0.5, 0.1608], ["Ag", "1c", 0.5, 0.5, 0], ["Bi", "2h", 0.5, 0.5, 0.3219]], "relaxed_in": "r²SCAN", "starting_structure": "a calculated one from the Alexandria database"}, "ground_state": {"method": "r²SCAN", "program": "dft", "energy_above_hull_meV_per_atom": 8, "magnetic_order": "none"}, "notes_on_the_results": {"notes": ["The free electrons' plasma energy is 2.78 eV (2.8 across c and 2.7 along c). The mean ε₁ first rises through zero at 0.29 eV, but with an ε₂ of 81 that is too damped to count as a plasmon. The mean ε has no plasmon up to 24 eV.", "Up to 8 eV, the mean ε₂ of the transitions between bands has a local peak of 67 at 1.0 eV. It is already over 1 at 0.3 eV, the lowest energy that is looked at, so no onset is given.", "At 633 nm, depending on the polarisation, it reflects 64% across c and 69% along c, a contrast of 6 points by the unrounded values.", "The absorption of a small sphere of it in water has no strong, clear peak between 0.5 and 5 eV, but rises to 82 μm² per μm³ by 5 eV. The sphere's plasmon needs ε₁ near −3.5 and a small ε₂.", "From 1.20 eV to 1.32 eV, ε₁ is negative for one polarisation and positive for another, and that is the widest of several such stretches. But to count as hyperbolic it has to be larger in size than ε₂ in both, and no such range is 0.05 eV wide. Within that stretch it comes nearest at 1.26 eV, where ε is −3.8 + 53i across c and 4.9 + 65i along c."]}, "run_times": {"this_property": ["r²SCAN single point with independent-particle optics (12 atoms, 288 k-points, 211 bands, k·p interpolation between the k-points): 3.1 min on 4 vCPUs (AMD EPYC)."]}}